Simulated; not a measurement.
{"material": "AlN with La on 25% of the cation sites, with the dopants filling adjacent basal planes in turn, stress-free", "series": ["AlN with 12 La on cation sites, in a cell of 48 formula units, stress-free: the dopants' arrangement changes", "AlN with 12 X on cation sites, in a cell of 48 formula units, with the dopants filling adjacent basal planes in turn, stress-free: the element X changes", "AlN with n La on cation sites, in a cell of 48 formula units, with the dopants filling adjacent basal planes in turn, stress-free: the number n changes"], "method": "Plane-wave PAW DFT in our DFT code, with static nuclei, in a neutral periodic cell of 48 formula units, Al36La12N48. Structures were searched with the learned potential PET-MAD, which also proposed the steps, and relaxed on r²SCAN+rVV10's forces at the k-point (¼, ¼, ¼). Values in r²SCAN, PBEsol and LDA are each relaxed again in that functional, on its own lattice, and HSE06's are single points on the r²SCAN+rVV10 structures. Energies, gaps and charges are taken on four k-points that include Γ, after a search for lower electronic states, which also tries spin in the main method, and in the others if the gap is narrow. A gap is between the last filled and the first empty level there, a defect's included. The smooth cutoff is centred at 570 eV, or 510 eV in HSE06. The cell's size and c/a are free, and it keeps its hexagonal or cubic shape. Coordinations are Hoppe's effective ones, with their weighted bond lengths. The layered structure is the wurtzite's own cell, relaxed with each column's mean buckling held at zero, so it needn't be a minimum. Rock salt and zinc blende have a quasi-random arrangement of their own. Two cells' levels are lined up by the mean electrostatic potential at their N atoms. There is no vibrational, surface or interface energy.", "known_errors": ["The checks against measurements give mean differences, for r²SCAN+rVV10 unless another method is named. Our marks were set beforehand. A value's is in brackets, and changes between compositions or stresses have to be within 50% of their size, with 80% going the right way.", "The lattice constant a, against AlScN and GaScN films: 0.8% off on 13 values (mark 1%); the changes are 31% off; 9 of 9 go the right way. This met our marks.", "The ratio c/a, against AlScN, AlBN, GaScN and ZnMgO films: 0.9% off on 20 values (mark 1.5%); the changes are 33% off; 12 of 12 go the right way. This met our marks.", "The HSE06 gap, against AlScN, AlBN, AlYN and ZnMgO films: 12% off on 13 values (mark 10%); the changes are 39% off; 7 of 8 go the right way. This missed our marks.", "The dopant's share past which rock salt is lower than wurtzite, against where it first appears in films: 33% off on 4 values (mark 25%). This missed our marks. It's 49% against 35 to 40% in AlScN, 37% against 58% in ZnMgO, and 19% against 30% in AlCrN.", "Other dopants weren't checked, nor the effects of vacancies or strain.", "VASP's r²SCAN+rVV10 differs by 1% on 7 energies (of 339 meV per formula unit on average).", "In undoped crystals, on 33 energies (of 350 meV per formula unit on average), the differences from the RPA are 3% for r²SCAN+rVV10, 5% for r²SCAN, 9% for PBEsol, 6% for LDA and 4% for HSE06.", "A doped cell's stress-free phases are searched twice, the second time harder. So a lower form may remain.", "Another quasi-random arrangement of the dopants changed 36 energies between phases by 5% on average, and 27 meV per formula unit at most."], "energy_over_the_wurtzite_phase_meV_per_formula_unit": {"zinc blende": {"r²SCAN+rVV10": -101.0, "r²SCAN": -100.9, "PBEsol": -82.0, "LDA": -81.0, "HSE06": -113.7, "methods_agree_on_the_sign": "yes"}}, "lowest_of_these": {"r²SCAN+rVV10": "zinc blende", "r²SCAN": "zinc blende", "PBEsol": "zinc blende", "LDA": "zinc blende", "HSE06": "zinc blende", "note": "In r²SCAN+rVV10 a cell that isn't counted as its phase lies lower still: the layered start's end."}, "changes": {"from": "AlN with La on 25% of the cation sites, stress-free", "the wurtzite phase's own energy, in meV per formula unit": {"r²SCAN+rVV10": 202.2, "r²SCAN": 201.9, "PBEsol": 178.9, "LDA": 179.4, "HSE06": 220.9, "methods_agree_on_the_sign": "yes"}, "the zinc blende phase's energy over the wurtzite phase's, in meV per formula unit": {"r²SCAN+rVV10": -202.2, "r²SCAN": -201.8, "PBEsol": -178.9, "LDA": -179.4, "HSE06": -220.9, "methods_agree_on_the_sign": "yes"}, "the wurtzite phase's gap, in eV": {"r²SCAN+rVV10": -0.96, "r²SCAN": -0.95, "PBEsol": -0.93, "LDA": -0.99, "HSE06": -1.04, "methods_agree_on_the_sign": "yes"}, "the wurtzite phase's last filled and first empty levels, in eV": {"HSE06": [0.33, -0.7]}}, "phases": {"wurtzite": {"search": "PET-MAD relaxed 51 starts, of which 51 kept this phase, and r²SCAN+rVV10 refined 2.", "r²SCAN+rVV10": {"a_A": 3.262, "c_A": 5.474, "c_over_a": 1.678, "mean_u": 0.3761, "least_and_most_buckling_of_a_column_A": [0.51, 0.85], "volume_per_cation_site_A3": 25.22, "by_element": {"La": {"coordination": 3.6, "bond_A": 2.25, "bader_charge_e": 1.61}, "Al": {"coordination": 4.0, "bond_A": 1.936, "bader_charge_e": 2.48}, "N": {"coordination": 3.6, "bond_A": 1.974, "bader_charge_e": -2.27}}}, "r²SCAN": {"a_A": 3.269, "c_A": 5.481}, "PBEsol": {"a_A": 3.266, "c_A": 5.46}, "LDA": {"a_A": 3.237, "c_A": 5.427}, "gap_eV": {"r²SCAN+rVV10": 1.36, "r²SCAN": 1.41, "PBEsol": 0.95, "LDA": 0.92, "HSE06": 2.06}}, "layered hexagonal (held flat)": {"not_found": "In r²SCAN+rVV10 it distorted past our own limit of 0.40 Å rms. It ended 0.61 Å rms from that lattice's sites. That end lies at -121.8 meV per formula unit from the wurtzite phase."}, "rock salt": {"search": "PET-MAD relaxed 27 starts, of which 0 kept this phase, and r²SCAN+rVV10 refined 2.", "not_found": "In r²SCAN+rVV10 it distorted past our own limit of 0.40 Å rms. It ended 0.61 Å rms from that lattice's sites. That end lies at +159.8 meV per formula unit from the wurtzite phase."}, "zinc blende": {"search": "PET-MAD relaxed 51 starts, of which 51 kept this phase, and r²SCAN+rVV10 refined 2.", "r²SCAN+rVV10": {"a_A": 4.651, "volume_per_cation_site_A3": 25.15, "by_element": {"Al": {"coordination": 3.9, "bond_A": 1.923, "bader_charge_e": 2.47}, "La": {"coordination": 4.0, "bond_A": 2.353, "bader_charge_e": 1.78}, "N": {"coordination": 3.2, "bond_A": 1.935, "bader_charge_e": -2.3}}}, "r²SCAN": {"a_A": 4.66}, "PBEsol": {"a_A": 4.651}, "LDA": {"a_A": 4.613}, "gap_eV": {"r²SCAN+rVV10": 2.25, "r²SCAN": 2.27, "PBEsol": 1.77, "LDA": 1.83, "HSE06": 3.02}, "last_filled_and_first_empty_levels'_shifts_from_the_wurtzite_phase_eV": {"HSE06": [-0.31, 0.65]}}}, "r²SCAN+rVV10_structure_of_the_wurtzite_phase": {"cell_A": [[9.785, 0.0, 0.0], [0.0, 11.299, 0.0], [0.0, 0.0, 10.948]], "fractional_positions": {"La": "0.9994 0.0000 0.9987; 0.1661 0.2500 0.9987; 0.9994 0.5000 0.9987; 0.1661 0.7500 0.9987; 0.3328 0.0000 0.9987; 0.4994 0.2500 0.9987; 0.3328 0.5000 0.9988; 0.4994 0.7500 0.9987; 0.6661 0.0000 0.9987; 0.8327 0.2500 0.9987; 0.6661 0.5000 0.9987; 0.8327 0.7500 0.9987", "Al": "0.0004 0.1666 0.2814; 0.1670 0.4166 0.2814; 0.0002 0.0000 0.5004; 0.1669 0.2500 0.5004; 0.0000 0.1667 0.7195; 0.1667 0.4167 0.7195; 0.0003 0.6666 0.2814; 0.1670 0.9166 0.2814; 0.0003 0.5000 0.5004; 0.1669 0.7500 0.5004; 0.0000 0.6667 0.7195; 0.1667 0.9167 0.7195; 0.3337 0.1667 0.2814; 0.5004 0.4166 0.2814; 0.3336 0.0000 0.5004; 0.5002 0.2500 0.5004; 0.3333 0.1667 0.7195; 0.5000 0.4167 0.7195; 0.3337 0.6667 0.2814; 0.5004 0.9167 0.2814; 0.3336 0.5000 0.5004; 0.5002 0.7500 0.5004; 0.3333 0.6667 0.7195; 0.5000 0.9167 0.7195; 0.6670 0.1666 0.2814; 0.8337 0.4166 0.2814; 0.6669 0.0000 0.5004; 0.8336 0.2500 0.5004; 0.6667 0.1667 0.7195; 0.8333 0.4167 0.7195; 0.6670 0.6666 0.2814; 0.8337 0.9166 0.2814; 0.6669 0.5000 0.5004; 0.8336 0.7500 0.5004; 0.6667 0.6667 0.7195; 0.8333 0.9167 0.7195", "N": "0.0004 0.0000 0.2315; 0.1671 0.2500 0.2315; 0.0003 0.1666 0.4550; 0.1669 0.4166 0.4550; 0.0000 0.0000 0.6742; 0.1667 0.2500 0.6742; 0.9998 0.1667 0.8914; 0.1664 0.4167 0.8914; 0.0004 0.5000 0.2316; 0.1671 0.7500 0.2315; 0.0003 0.6666 0.4550; 0.1669 0.9166 0.4550; 0.0000 0.5000 0.6742; 0.1667 0.7500 0.6743; 0.9998 0.6667 0.8914; 0.1664 0.9167 0.8914; 0.3338 0.0000 0.2316; 0.5004 0.2500 0.2316; 0.3336 0.1666 0.4550; 0.5003 0.4166 0.4550; 0.3333 0.0001 0.6742; 0.5000 0.2500 0.6742; 0.3331 0.1667 0.8914; 0.4998 0.4167 0.8914; 0.3338 0.5000 0.2316; 0.5004 0.7500 0.2315; 0.3336 0.6666 0.4550; 0.5003 0.9166 0.4550; 0.3333 0.5000 0.6742; 0.5000 0.7500 0.6742; 0.3331 0.6667 0.8914; 0.4998 0.9167 0.8914; 0.6671 0.0000 0.2315; 0.8338 0.2500 0.2316; 0.6669 0.1666 0.4550; 0.8336 0.4166 0.4550; 0.6667 0.0000 0.6742; 0.8333 0.2500 0.6742; 0.6664 0.1667 0.8914; 0.8331 0.4167 0.8914; 0.6671 0.5000 0.2315; 0.8338 0.7500 0.2316; 0.6669 0.6666 0.4550; 0.8336 0.9166 0.4550; 0.6667 0.5000 0.6743; 0.8333 0.7500 0.6742; 0.6664 0.6667 0.8914; 0.8331 0.9167 0.8914"}}, "run_times": ["one phase's search with PET-MAD, and its r²SCAN+rVV10 relaxations in our DFT code, 4 runs (96 atoms): 184 to 484 s each on 8 vCPUs (AMD EPYC, Intel Xeon).", "one phase's search with PET-MAD, and its r²SCAN+rVV10 relaxations in our DFT code, 2 runs (96 atoms): 220 to 523 s each on 4 vCPUs (AMD EPYC).", "one route's r²SCAN+rVV10 relaxations and elastic bands in our DFT code, with starts and steps from PET-MAD (96 atoms): 9,486 s on 8 vCPUs (AMD EPYC).", "r²SCAN+rVV10 single points in our DFT code, with a search for lower electronic states and Bader charges (96 atoms): 549 s on 8 vCPUs (AMD EPYC).", "the phases, bands and saddle relaxed again in r²SCAN, in our DFT code, with steps from PET-MAD (96 atoms): 14,721 s on 8 vCPUs (Intel Xeon).", "r²SCAN single points in our DFT code, with a search for lower electronic states (96 atoms): 95 s on 8 vCPUs (Intel Xeon).", "the phases, bands and saddle relaxed again in PBEsol, in our DFT code, with steps from PET-MAD (96 atoms): 4,691 s on 8 vCPUs (AMD EPYC).", "PBEsol single points in our DFT code, with a search for lower electronic states (96 atoms): 53 s on 8 vCPUs (AMD EPYC).", "the phases, bands and saddle relaxed again in LDA, in our DFT code, with steps from PET-MAD (96 atoms): 3,902 s on 8 vCPUs (Intel Xeon).", "LDA single points in our DFT code, with a search for lower electronic states (96 atoms): 108 s on 8 vCPUs (Intel Xeon).", "HSE06 single points in our DFT code, with a search for lower electronic states (96 atoms): 2,615 s on 16 vCPUs (Intel Xeon)."]}